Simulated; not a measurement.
{"formula": "Li3Ca3Bi2Sb", "space_group": "P-62m", "property": "effective masses", "method": {"name": "r²SCAN+rVV10 without spin–orbit coupling or phonons, as the bare bands' conductivity masses, averaged over each edge's carriers at 300 K", "program": "The DFT code and BoltzTraP2 26.3.1", "known_error": "Without spin–orbit coupling, masses in compounds of Tl, Pb, Bi, Po or At can be far off, and in our tests on two lead chalcogenides were about four times the measured ones or more."}, "notes": ["A carrier's mass is the harmonic mean over directions.", "The distance to the next band is the least at one k-point, among the states within 0.1 eV of the edge.", "Spin–orbit coupling on its heavy atoms can change the masses markedly.", "The remaining notes are on the crystal's structure and ground state.", "Without spin–orbit coupling, the gap in r²SCAN+rVV10 of a compound of Pb, Bi or Po can be far wider than the real one, as it is in PbTe and Bi₂Te₃.", "With spin–orbit coupling a gap in r²SCAN+rVV10 is usually too narrow, so it needn't be nearer the real one than the gap without."], "structure": {"cell": {"a": 7.634, "c": 4.594}, "sites": [["Li", "3f", 0.233, 0, 0], ["Ca", "3g", 0.5795, 0, 0.5], ["Bi", "2c", "1/3", "2/3", 0], ["Sb", "1b", 0, 0, 0.5]], "relaxed_in": "r²SCAN+rVV10", "starting_structure": "a calculated one from the Alexandria database"}, "values": {"electron_mass_mₑ": 0.27, "electron_masses_by_direction_mₑ": {"in the ab plane": 0.96, "along c": 0.11}, "electron_density_of_states_mass_mₑ": 0.42, "effective_density_of_conduction_states_at_300_K_per_cm3": 6.8e+18, "conduction_bottom_at": "Γ", "distance_to_the_next_conduction_band_eV": 0.77, "hole_mass_mₑ": 0.37, "hole_masses_by_direction_mₑ": {"in the ab plane": 0.75, "along c": 0.18}, "hole_density_of_states_mass_mₑ": 0.47, "effective_density_of_valence_states_at_300_K_per_cm3": 8.1e+18, "valence_top_at": "Γ", "distance_to_the_next_valence_band_eV": 0.0}, "ground_state": {"method": "r²SCAN+rVV10", "program": "dft", "energy_above_hull_meV_per_atom": 11, "magnetic_order": "none"}, "run_times": {"this_property": ["r²SCAN+rVV10 single point with band energies (9 atoms, 45 k-points, bands at 35 k-points): 28 s on 4 vCPUs (Intel Xeon).", "r²SCAN+rVV10 single point with band energies, 5 runs (9 atoms, 45 k-points): from 10 s (bands at 105 k-points) to 19 s (bands at 320 k-points) on 16 vCPUs (Intel Xeon), summing to 77 s.", "BoltzTraP2, band interpolation and Boltzmann transport (9 atoms, 5 bands, 363 irreducible k-points): 12 s on 4 vCPUs (Intel Xeon).", "Together these used 23 vCPU-minutes."]}}